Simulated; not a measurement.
{"formula": "Sr3TeS2", "space_group": "Immm", "property": "point defect", "of": {"defect": "interstitial H"}, "method": {"name": "r²SCAN+rVV10 supercell at one k-point, searched from several starting structures in PBEsol, corrected for its size, and set against HSE06's band edges", "program": "VASP 6.6.1, with our DFT code for the band edges and the permittivity, and pydefect 0.10.1 for the correction", "known_error": "Hydrogen's levels were 0.07 eV from measured ones on average in eight semiconductors; formation energies were 0.5 eV off for Schottky and Frenkel pairs, nearly all in halides, and a like calculation of neutral oxygen vacancies was 0.8 eV off."}, "notes": ["Charges from +1 to −1 were calculated, in a supercell of 48 atoms whose images lie 10.8 Å apart. There, at one mean-value k-point, away from Γ, VASP relaxed eleven defect structures with PBEsol, and then, with r²SCAN+rVV10, the best at each charge that the defect held. A relaxation stops, often at its first step in the second functional, once it is predicted to gain under 4 meV more in the first or 8 meV in the second, and that gain is counted. One that runs out of steps may have up to 50 meV left. The size correction (after Kumagai and Oba) uses a static permittivity of 10.6 to 14.2 by axis.", "H₂ is taken as no richer than at 1000 K and 1 bar, and all else is at 0 K. Steam and hydrogen's other gaseous compounds are counted only as solids at 0 K, so in a crystal that hydrogen reduces easily the true formation energy is higher.", "Only its likeliest places were calculated, so a lower one may have been missed. Only the nearest neighbours are listed, so longer bonds may be left out. HSE06 often makes so wide a gap too narrow, by a few tenths of an eV or, in the widest, by over 2 eV, so levels may lie further from one edge or both than is given, and one just inside the true gap may be missed. The edges' error also passes into the formation energies of charged states, and of those with a shallow or localised carrier.", "The remaining notes are on the crystal's structure and ground state.", "The gap in r²SCAN+rVV10 is typically 20 to 30% too narrow, by our tests.", "With spin–orbit coupling a gap in r²SCAN+rVV10 is usually too narrow, so it needn't be nearer the real one than the gap without."], "structure": {"cell": {"a": 4.384, "b": 6.296, "c": 13.246}, "sites": [["Sr", "2a", 0, 0, 0], ["Sr", "4i", 0, 0, 0.3176], ["Te", "2d", 0.5, 0, 0.5], ["S", "4j", 0.5, 0, 0.165]], "relaxed_in": "r²SCAN+rVV10", "starting_structure": "a calculated one from the Alexandria database"}, "values": {"host_band_gap_eV": 2.65, "stable_charges": [1, -1], "transition_levels": [{"charges": "+1/-1", "above_valence_band_eV": 1.39, "below_conduction_band_eV": 1.26}], "formation_energy_with_fermi_level_at_valence_band_top_eV": {"+1": 0.46, "0": 2.38, "-1": 3.23}, "formation_energy_with_fermi_level_in_mid_gap_eV": 1.78, "growth_for_these_energies": {"favours_the_defect": "most", "chemical_potentials_from_elements_at_0_K_eV": {"H": -0.71}, "in_equilibrium_with": ["H₂ gas at 1000 K and 1 bar"]}}, "ground_state": {"method": "r²SCAN+rVV10", "program": "our DFT code", "energy_above_hull_meV_per_atom": 55, "magnetic_order": "none"}, "notes_on_the_results": {"notes": ["Aligned by the mean electrostatic potential, HSE06's valence-band top lies 0.30 eV below r²SCAN+rVV10's, and its conduction-band bottom 0.19 eV above r²SCAN+rVV10's, whose gap is 2.16 eV with the supercell's settings. These values leave out spin–orbit coupling, which narrows the ground state's gap by 0.10 eV. Unless it is said below, a deep level stays put while those edges move, so its depth changes by that edge's shift.", "The level (+1/−1) takes more than one electron at once (negative U), and there the charge 0 lies 0.54 eV higher.", "At a charge of +1, it has 1 S at 1.37 Å. At a charge of −1, it has 4 Sr at 2.38 to 2.47 Å."]}, "run_times": {"this_property": ["Our DFT code, r²SCAN single point, 2 runs (6 atoms): 6 s (48 k-points) and 10 s (192 k-points) on 4 vCPUs (AMD EPYC).", "Our DFT code, r²SCAN single point with band energies, 3 runs (6 atoms): from 8 s (48 k-points, bands at 24 k-points) to 13 s (48 k-points, bands at 78 k-points) on 4 vCPUs, summing to 31 s.", "Our DFT code, HSE06 single point with band energies (6 atoms, 48 k-points, bands at 2 k-points): 45 s on 16 vCPUs (Intel Xeon).", "Our DFT code, r²SCAN DFPT Γ-point phonons, permittivity and Born charges with their ground state (6 atoms, 72 k-points, further k-points of its own for the field's response): 37 s on 16 vCPUs (Intel Xeon).", "pydefect, finite-size charge corrections, 17 runs: 2 to 4 s each on 4 vCPUs (AMD EPYC), summing to 41 s.", "Its runs, timed or not, include those on the perfect crystal, and any on an element, but not those behind its hull of competing phases."]}}